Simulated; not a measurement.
{"formula": "KNa2P3O9", "space_group": "P-1", "property": "point defect", "of": {"defect": "Cl on O's site", "site": ["O", "2i", 0.3943, 0.1067, 0.2294]}, "method": {"name": "HSE06 supercell at one k-point, with the atoms held where r²SCAN left them after a search in PBEsol, and corrected for its size", "program": "VASP 6.6.1, with our DFT code for the band gap and the permittivities, and pydefect 0.10.1 for the correction"}, "notes": ["Only the nearest neighbours are listed, so longer bonds may be left out.", "The remaining notes are on the crystal's structure and ground state.", "The gap in r²SCAN is typically 20 to 30% too narrow, by our tests."], "caution": "Some of these results are doubtful; see the notes after them.", "values": {"host_band_gap_eV": 7.16, "stable_charges": [1, -1], "transition_levels": [{"charges": "+1/-1", "above_valence_band_eV": 4.55, "below_conduction_band_eV": 2.6}]}, "structure": {"cell": {"a": 6.728, "b": 6.878, "c": 9.449, "alpha": 86.91, "beta": 70.04, "gamma": 75.55}, "sites": [["K", "2i", 0.1588, 0.4648, 0.1628], ["Na", "2i", 0.2274, 0.9273, 0.8294], ["Na", "2i", 0.2851, 0.2166, 0.4869], ["P", "2i", 0.237, 0.7448, 0.4763], ["P", "2i", 0.2931, 0.9547, 0.1942], ["P", "2i", 0.3746, 0.3877, 0.7811], ["O", "2i", 0.0623, 0.6496, 0.5671], ["O", "2i", 0.1492, 0.8723, 0.3503], ["O", "2i", 0.1576, 0.0042, 0.0963], ["O", "2i", 0.248, 0.2659, 0.7386], ["O", "2i", 0.2583, 0.5785, 0.8697], ["O", "2i", 0.3326, 0.867, 0.548], ["O", "2i", 0.3943, 0.1067, 0.2294], ["O", "2i", 0.4317, 0.5682, 0.3662], ["O", "2i", 0.479, 0.7483, 0.1264]], "relaxed_in": "r²SCAN", "starting_structure": "a measured one from the Crystallography Open Database"}, "ground_state": {"method": "r²SCAN", "program": "our DFT code", "energy_above_hull_meV_per_atom": 1, "magnetic_order": "none"}, "notes_on_the_results": {"notes": ["Charges from +1 to −1 were calculated, in a supercell of 90 atoms whose images lie 10.8 Å apart. There, at one mean-value k-point, away from Γ, VASP relaxed 13 defect structures with PBEsol, and then, with r²SCAN, the best at each charge that the defect held. A relaxation stops, often at its first step in the second functional, once it is predicted to gain under 4 meV more in the first or 8 meV in the second, and that gain is counted. One that runs out of steps may have up to 50 meV left. The size correction (after Kumagai and Oba) uses a static permittivity of 5.4 to 6.7 by axis. Of three sites it is on the one that is lowest at a charge of +1, by 0.02 and 1.10 eV in PBEsol. Its other charges were started only there, and on another site its levels may differ. Of the nine sites that O has, only three were calculated.", "VASP then ran HSE06 on three of the defect's structures and on the perfect cell, with the atoms held. Those are the states that were stable in r²SCAN or might become so, and the hybrid hasn't tested any other charge. The valence-band top is the perfect cell's highest level, moved by r²SCAN's step from its k-point to the true top, and the gap of 7.2 eV is HSE06's by our DFT code.", "As the Fermi level rises through the gap, the defect's charge goes from +1 to −1. (+1/−1) lies 4.55 eV above the valence-band top and 2.60 eV below the conduction-band bottom. It takes more than one electron at once (negative U), and there the charge 0 lies 0.22 eV higher.", "Counting from the valence-band top, the study from r²SCAN's energies, in the same gap, has (+1/−1) at 4.50 eV.", "At a charge of +1, it has 1 P at 2.00 Å and 2 Na at 2.62 to 2.81 Å, where O had 1 P at 1.49 Å and 2 Na at 2.36 to 2.39 Å, and lies 0.3 Å off the site. At a charge of −1, it has 2 Na at 2.48 to 2.60 Å, 1 K at 2.75 Å, 1 P at 2.79 Å and 1 O at 2.85 Å, where O had 1 P at 1.49 Å, 2 Na at 2.36 to 2.39 Å and 1 K at 2.75 Å, and lies 1.2 Å off the site, and one K atom has moved 0.8 Å away from the defect's site.", "HSE06 often makes so wide a gap too narrow, by a few tenths of an eV or, in the widest, by over 2 eV, so levels may lie further from one edge or both than is given, and one just inside the true gap may be missed."], "on_the_method": {"known_error": "Twenty donors' levels were 0.13 eV from measured ones on average, but the eight deeper than 0.1 eV were 0.3 off and the worst 1.2."}}, "run_times": {"this_property": ["Our DFT code, r²SCAN single point (30 atoms, 24 k-points): 23 s on 4 vCPUs (AMD EPYC).", "Our DFT code, HSE06 single point with band energies (30 atoms, 18 k-points, bands at 3 k-points): 2.1 min on 16 vCPUs (AMD EPYC).", "Our DFT code, r²SCAN single point with band energies (30 atoms, 60 k-points, bands at 4 k-points): 13 s on 16 vCPUs (AMD EPYC).", "Our DFT code, r²SCAN DFPT Γ-point phonons, permittivity and Born charges with their ground state (30 atoms, 24 k-points, further k-points of its own for the field's response): 87 s on 16 vCPUs (AMD EPYC).", "pydefect, finite-size charge corrections, 14 runs: 2 to 3 s each on 4 vCPUs, summing to 32 s.", "Its runs, timed or not, include those on the perfect crystal, and the semilocal search for the defect's structures."]}}